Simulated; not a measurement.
{"material": "amorphous Si₉₀B₁₀ oxynitride with 5% N", "nominal_atomic_percent": {"B": 3.45, "N": 3.28, "O": 62.27, "Si": 31.01}, "how_its_cells_were_made": "The learned potential PET-MAD-S 1.6 cooled 6 melts of about 100 atoms (starting temperature 4400 to 4500 K) at 120 K/ps, with its pressure corrected to DFT's, to 45% of their starting temperature, and then to 300 K in a few ps. VASP, in r²SCAN+rVV10 without spin, then relaxed each glass's atoms and volume at 0 K. Springs kept the hot anions from pairing. So fast a quench leaves more disorder than a real glass has, and the composition may really crystallise or unmix.", "caution": "Some of these results are doubtful; see the notes after them.", "cell": "Number 4 of 6. One cell's values scatter about the glass's.", "atoms_in_the_cell": {"B": 3, "N": 3, "O": 62, "Si": 31}, "structure": {"method": "A learned potential's quench, last relaxed in r²SCAN+rVV10 by our DFT code.", "cubic_cell_side_angstrom": 11.32, "positions_angstrom": {"B": [[4.26, 2.21, 5.03], [10.5, 6.83, 10.73], [9.35, 10.13, 1.92]], "N": [[10.85, 8.54, 5.0], [9.28, 2.15, 3.55], [4.41, 2.83, 10.7]], "O": [[1.31, 10.42, 3.95], [10.43, 9.82, 2.67], [3.84, 10.43, 3.21], [5.69, 8.81, 2.13], [6.97, 0.01, 6.74], [5.02, 8.4, 4.63], [6.85, 7.51, 6.26], [5.3, 5.74, 5.07], [8.68, 9.07, 1.33], [9.11, 9.79, 6.79], [5.74, 5.09, 2.62], [1.89, 2.52, 0.43], [2.33, 1.2, 2.62], [6.94, 1.94, 10.64], [4.24, 7.23, 6.89], [1.34, 9.99, 10.01], [7.56, 9.93, 8.92], [10.22, 11.24, 4.83], [0.09, 8.97, 7.72], [3.52, 9.02, 11.11], [2.22, 6.86, 0.6], [7.18, 2.67, 6.86], [7.75, 5.24, 7.2], [4.86, 6.9, 0.4], [4.44, 3.36, 4.29], [6.99, 3.69, 4.5], [1.24, 11.3, 7.72], [7.02, 2.5, 2.12], [9.12, 2.49, 0.76], [8.36, 4.67, 2.63], [5.24, 1.52, 5.66], [8.91, 0.65, 8.35], [3.0, 1.72, 5.17], [2.71, 9.09, 7.94], [5.22, 8.77, 8.73], [0.86, 3.58, 2.62], [7.18, 4.38, 0.35], [3.26, 0.31, 11.11], [8.96, 3.35, 8.55], [3.4, 7.01, 9.45], [9.42, 7.19, 3.09], [11.07, 1.89, 8.81], [7.49, 7.32, 8.79], [7.33, 6.85, 1.44], [3.3, 7.98, 2.72], [9.82, 2.08, 6.36], [9.76, 6.75, 0.49], [2.32, 5.65, 2.99], [5.48, 1.48, 8.42], [9.44, 7.24, 6.94], [11.24, 1.31, 1.77], [2.33, 1.8, 9.31], [1.83, 10.21, 1.38], [1.43, 2.56, 7.05], [0.66, 7.63, 2.65], [1.81, 4.11, 5.04], [8.92, 0.07, 1.7], [11.19, 6.9, 9.73], [0.45, 1.92, 4.67], [6.67, 8.62, 10.93], [11.28, 5.7, 4.18], [6.34, 3.89, 9.01]], "Si": [[1.32, 9.82, 8.37], [6.01, 7.91, 0.86], [5.35, 7.23, 5.71], [6.71, 8.65, 9.31], [3.07, 1.93, 10.75], [7.91, 6.82, 7.3], [7.96, 3.2, 3.31], [1.28, 2.2, 1.86], [5.66, 2.54, 9.72], [2.46, 10.26, 11.19], [3.87, 8.02, 8.24], [10.22, 1.55, 4.9], [7.51, 2.76, 0.55], [2.33, 10.91, 2.78], [7.53, 3.83, 7.94], [1.2, 4.74, 3.7], [10.9, 7.24, 3.82], [9.69, 2.01, 8.0], [3.44, 7.4, 11.01], [8.15, 10.74, 7.67], [1.67, 2.57, 5.48], [7.09, 5.16, 1.74], [10.24, 8.63, 6.65], [9.66, 1.51, 1.93], [6.17, 1.41, 6.96], [8.91, 7.52, 1.63], [2.11, 7.04, 2.21], [4.47, 8.94, 3.22], [11.07, 10.05, 4.14], [1.22, 1.53, 8.25], [5.6, 4.47, 4.15]]}}, "density": {"method": "The volume that VASP's r²SCAN+rVV10 gave after the learned potential's quench.", "known_error": "It was 4% from the measured density (root mean square) in 45 oxide glasses and dense films.", "g_per_cm3": 2.22}, "thermal_conductivity": {"method": "Calculated by the harmonic theory of Allen and Feldman, in r²SCAN+rVV10 without spin, by our plane-wave PAW DFT code. That relaxed the cell's atoms again at its volume, to 0.003 eV/Å, and found its force constants by perturbation theory, at 500 eV and Γ. They were interpolated to 4×4×4 wavevectors, with the long-ranged forces of the Born charges. A mode's diffusivity sums its couplings to the others by the heat flux, and we gave that sum's delta function a Gaussian's standard deviation of 1.6 meV, which is four spacings of the lower half of the modes. The modes have Bose–Einstein statistics, and the structure is frozen at every temperature. Anharmonicity, the long free paths of sound waves, any electrons' heat and a film's interfaces are left out.", "known_error": "It usually reads low, and it failed its check on films. For about 55 bulk oxide glasses at room temperature, it gave a median 0.8 of the measured value, and 0.65 to 1.1 for eight in ten. About a quarter of those were measured as diffusivities, which we multiplied by our own heat capacities. For 19 oxide and nitride films the median was 0.8 too, but that range was 0.5 to 1.6, and it predicted the changes between one laboratory's films no better than assuming none. In–Zn and In–Ga–Zn oxides read 0.45 to 0.75, and no oxide of Hf or Zr could be checked. Other temperatures are nearly unchecked, and the cold values can be much lower still, as Si₃N₄'s was at 100 K.", "at_300_k_w_per_m_k": 0.853, "along_x_y_and_z_at_300_k_w_per_m_k": [0.869, 0.842, 0.847], "by_temperature_w_per_m_k": {"100 K": 0.41, "150 K": 0.577, "200 K": 0.696, "250 K": 0.785, "300 K": 0.853, "400 K": 0.946, "500 K": 1.01, "600 K": 1.04}}, "dielectric_response": {"method": "Perturbation theory in r²SCAN+rVV10 by our DFT code, on a shifted 2×2×2 mesh, with the ions' part from the harmonic modes at Γ. One soft mode can dominate that part in a cell.", "known_error": "These weren't themselves checked against measurements. In 356 oxide cells both constants were a median 2% above those of a method in VASP, whose static constant erred by about 25% against measured oxides. That one was 1.6 to 1.8 times too high for five of nine films with much La or Zr, and only 0.4 to 0.6 of the four highest measured constants, those of Nb₂O₅, SrTa₂O₆, LaLuO₃ and a bismuth borate.", "electronic_dielectric_constant": 2.2, "static_dielectric_constant": 4.05, "mean_born_charges_e": {"B": 2.01, "N": -1.9, "O": -1.6, "Si": 3.19}}, "notes_on_the_results": {"caution": ["In this cell, as last relaxed in r²SCAN+rVV10 by our DFT code, boron has only two neighbours within 2 Å at 1 of 3 sites. The learned potential's fast quench often leaves such atoms, which a real glass needn't have. In r²SCAN+rVV10, cells with them typically have a harmonic mode at 1,800 to 2,100 cm⁻¹, which cells without them lack."]}, "run_times": ["r²SCAN+rVV10 relaxation, perturbation theory with a field and Allen–Feldman sums in our DFT code (99 atoms): 447 s on 16 vCPUs (Intel Xeon)."]}